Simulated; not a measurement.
{"formula": "Ca2PdZn3", "space_group": "R-3m", "property": "electric field gradients and quadrupole couplings", "method": {"name": "r²SCAN", "program": "our DFT code", "known_error": "In our tests on 74 crystals, 83 quadrupole couplings of various elements lay typically 10% from the measured ones, and within 25% four times in five, though small ones can be far off."}, "notes": ["The gradients are for atoms at rest. Vzz is the tensor's principal value of largest size. A coupling is the size of eQVzz/h, for the isotope's tabulated quadrupole moment Q (Stone, IAEA, INDC(NDS)-0833, 2021).", "The gradient at Pd is what is left of large parts that cancel. In our repeats of gradients over 0.3 × 10²¹ V/m² that passed our other checks, our DFT code's and VASP's sizes differed by over a quarter at 3 of 36 sites of Pd and 12 of 55 of Pt."], "caution": "Some of these results are doubtful; see the notes after them.", "values": {"sites": {"Ca": {"Vzz_1e21_V_per_m2": null}, "Pd": {"Vzz_1e21_V_per_m2": -5.66, "asymmetry": 0.0, "isotope": "105Pd", "quadrupole_coupling_size_MHz": 90.3, "highest_NQR_line_MHz": 27.1}, "Zn": {"Vzz_1e21_V_per_m2": -2.04, "asymmetry": 0.13, "Vzz_axis": "towards a neighbouring Pd", "isotope": "67Zn", "quadrupole_coupling_size_MHz": 6.02, "highest_NQR_line_MHz": 1.8}}}, "structure": {"cell": {"a": 5.407, "c": 13.603}, "sites": [["Ca", "6c", 0, 0, 0.3741], ["Pd", "3a", 0, 0, 0], ["Zn", "9d", 0.5, 0, 0.5]], "relaxed_in": "r²SCAN", "starting_structure": "a calculated one from the Alexandria database"}, "ground_state": {"method": "r²SCAN", "program": "our DFT code", "energy_above_hull_meV_per_atom": 36, "magnetic_order": "none"}, "notes_on_the_results": {"notes": ["In 10²¹ V/m², Vzz comes out as +0.01 (asymmetry 0.00) at Ca. That isn't given as a value, since it changes much with the k-points.", "Among the atoms of Zn, Vzz lies along 3 different directions.", "At Pd, a coarser mesh of k-points may change the gradient by up to a quarter, or by 0.04 × 10²¹ V/m² where it is small.", "The remaining notes are on the crystal's structure and ground state.", "The crystal's relaxation began in space group C2/m with 6 atoms in the primitive cell, and ended within 0.03 Å of the higher symmetry of space group R-3m."]}, "run_times": {"this_property": ["Our DFT code, r²SCAN single point with electric field gradients (6 atoms, 15×15×15 k-mesh): 12 s on 16 vCPUs (AMD EPYC).", "Our DFT code, r²SCAN single point with electric field gradients (6 atoms, 12×12×12 k-mesh): 22 s on 4 vCPUs (AMD EPYC).", "Together these used 4.7 vCPU-minutes."]}}